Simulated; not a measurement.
{"material": "amorphous Zr₂Al₂O₇", "defect": "N in place of O", "method": "These results are calculated by density functional theory, in the hybrid HSE06 unless a key names another functional. The film is modelled by 6 periodic cells, with no surface, which were chosen from 8 for a low energy and a wide gap. First the learned potential PET-MAD-S 1.6 quenched them from the melt at about 60 K/ps, with springs to keep hot anions from pairing. r²SCAN then aged each by keeping whichever of over 100 local disturbances lowered it, and r²SCAN+rVV10 relaxed it to zero stress. Plain r²SCAN then relaxed its atoms once more. Each site is a random O atom of a cell. The film only relaxes about the defect, and isn't melted or annealed with it, so an impurity that was there during growth may be bonded otherwise. Our plane-wave PAW DFT code relaxed each charge at fixed volume and spin, first in r²SCAN (500 eV) from distorted starts and from the neighbouring charges' structures, and then in HSE06 (450 eV) from the best of those, at Γ. Spin–orbit coupling and zero-point motion are left out. Charged cells have Kumagai and Oba's correction, and vertical levels that of Gake et al., both in our own code, with the film's dielectric constants from perturbation theory in r²SCAN, at Γ in one to three of its cells.", "known_error": "In our tests, mostly on vacancies, H and main-group guests in oxides and nitrides, a site's thermodynamic level in HSE06 moved by 0.05 eV in VASP at the same structures (root mean square), by 0.2 in a cell four times as large, and by 0.2 with 60% more starts, which moved a mean of six sites by 0.1. Most hardly moved, and a few by 1 eV or more. Those starts moved HSE06's vertical levels by 0.4 eV, and formation energies in both HSE06 and r²SCAN by 0.2, apart from two sites in Si₃N₄. Where we compared them, HSE06's gaps of such cells lay from about 1.5 eV under measured ones (SiO₂ and AlN) to about 1 over (Nb₂O₅), so whether a level near an edge is in a real film's gap isn't settled.", "check_against_measurements": "In HSE06, eleven vertical levels in amorphous oxides were 0.9 eV from measured absorption, photoemission and detrapping energies (root mean square), which misses our bar of 0.6, though an absorption also has the attraction that these leave out. The error in a change was 1.2 eV, against 2.1 for predicting none. HSE06's thermodynamic levels in two silicate glasses failed against redox potentials in melts: under 80% of pairs were in order, and changes were worse than predicting none. A melt compensates each charge and these cells don't, and the errors follow the defect's charge, by about 1 eV for each unit.", "definitions": "A level is the Fermi level at which two relaxed charges are equal in energy, whatever barrier lies between them. A vertical level keeps the atoms of its first charge, and has no attraction between electron and hole. Each method's edges are its own highest filled and lowest empty levels of the same cell with nothing added. They can be tail states, and they and the film's own traps can lie on the miscoordinated atoms that a fast quench leaves. U is the level at which a charge gains an electron less that at which it loses one. It is given only at sites where every carrier is on or beside the defect, so its mean needn't be the difference of the mean levels. A carrier counts as spread if under about half of it lies in a sphere of 15 atoms' volume. So small a cell can't hold a shallow, hydrogen-like state. A state with no unpaired electron is spin-restricted. Each method has its own state of each charge, which is the lowest that it found, except that one with a spread carrier has to be 0.7 eV lower to count, and one with a carrier trapped elsewhere 0.5 eV. Charges that weren't tried can be lower, as the film itself can trap further carriers. A bond is any contact within 0.45 Å of the covalent radii's sum that no third atom bridges at over 80°. Formation energies have the Fermi level at the method's own valence edge, and exchange atoms with N₂ molecules and O₂ molecules. They leave out what the glass itself gained, where undoing the defect shows a gain. An atom's spin or share is that in its Voronoi cell.", "charges_tried": ["+1", "0", "−1"], "site": "6 of 6", "place_angstrom": [1.68, 7.55, 1.0], "bonds_of_the_O_that_was_there_in_r2scan": "Al at 1.71, Zr at 1.96 Å", "the_host_cells_atoms_by_number_of_bonds_in_r2scan": {"Al": {"4": 12, "5": 7, "6": 1}, "O": {"2": 2, "3": 62, "4": 5, "5": 1}, "Zr": {"5": 2, "6": 11, "7": 6, "8": 1}}, "structure_before_relaxing_made_from_the_r2scan_host": {"lattice_angstrom": [[11.048, -0.117, -0.36], [-0.117, 11.041, 0.111], [-0.36, 0.111, 11.042]], "positions_angstrom": {"Al1": [9.02, 8.22, 4.74], "Al2": [2.65, 10.62, 2.35], "Al3": [5.67, 11.03, 6.75], "Al4": [3.94, 6.44, 6.28], "Al5": [9.62, 8.71, 8.34], "Al6": [8.91, 4.61, 0.63], "Al7": [7.13, 10.67, 3.68], "Al8": [0.46, 10.47, 6.82], "Al9": [2.37, 8.99, 0.42], "Al10": [9.7, 0.18, 9.19], "Al11": [9.42, 9.19, 0.56], "Al12": [5.94, 4.72, 7.82], "Al13": [8.61, 5.56, 3.72], "Al14": [2.95, 0.6, 6.79], "Al15": [5.96, 3.73, -0.02], "Al16": [3.17, 3.67, 6.39], "Al17": [4.29, 1.49, 4.34], "Al18": [1.43, 1.29, 10.84], "Al19": [8.94, 4.15, 6.28], "Al20": [6.25, 3.6, 3.49], "O21": [9.26, 1.82, 7.86], "O22": [4.35, 4.64, -0.03], "O23": [7.74, 8.59, 0.64], "O24": [0.22, 1.42, 3.34], "O25": [2.82, 5.28, 5.41], "O26": [0.23, 1.05, 9.61], "O27": [1.49, 5.88, 9.6], "O28": [1.78, 10.68, 0.77], "O29": [10.72, 8.59, 4.51], "O30": [8.55, 9.6, 3.78], "O31": [3.62, 2.22, 7.44], "O32": [5.72, 3.59, 1.79], "O33": [7.41, 3.96, 7.15], "O34": [0.45, 3.9, 3.93], "O35": [10.13, 4.37, 7.55], "O36": [9.65, 5.37, 5.15], "O37": [1.59, 2.4, 1.07], "O38": [5.91, 9.32, 3.54], "O39": [2.02, 10.0, 6.14], "O40": [4.87, 10.57, 10.47], "O41": [3.09, 2.7, 4.82], "O42": [5.23, 8.0, 10.44], "O43": [5.68, 3.58, 9.15], "O44": [5.26, 7.21, 1.98], "O45": [4.41, 4.82, 7.06], "O46": [6.75, -0.06, 1.81], "O47": [1.39, 3.78, 6.79], "O48": [5.86, 2.08, 4.12], "O49": [8.96, 2.95, 1.48], "O50": [6.36, 1.15, 7.88], "O51": [6.65, 2.02, -0.24], "O52": [7.15, 5.06, 0.29], "O53": [8.7, 8.13, 6.46], "O54": [7.9, 3.97, 3.88], "O55": [1.0, 6.65, 3.8], "O56": [8.74, 3.92, 9.99], "O57": [5.43, 5.19, 3.74], "O58": [5.74, 6.82, 6.0], "O59": [4.36, 0.34, 5.65], "O60": [9.51, 10.76, 1.37], "O61": [3.49, 7.51, 7.73], "O62": [1.48, 9.86, 3.4], "O63": [1.16, 7.09, 6.46], "O64": [2.97, 2.02, 10.27], "O65": [9.52, 2.61, 5.52], "O66": [2.39, 8.85, 9.79], "O67": [6.97, 10.97, 5.52], "O68": [7.81, 7.06, 4.05], "O69": [10.34, 8.38, 1.8], "O70": [2.74, 4.47, 2.14], "O71": [0.64, 3.54, 9.71], "O72": [1.23, 1.02, 7.15], "O73": [7.97, 8.18, 8.98], "O74": [3.69, 7.66, 4.8], "O75": [0.21, 9.27, 8.04], "O76": [6.46, 6.23, 8.55], "O77": [0.48, 5.0, 0.7], "O78": [8.52, 1.05, 3.35], "O79": [5.72, 9.39, 7.47], "O80": [10.39, -0.08, 5.23], "O81": [10.4, 7.07, 8.55], "O82": [3.71, 9.41, 1.6], "O83": [3.69, 10.89, 8.27], "O84": [8.41, 0.96, 10.11], "O85": [9.07, 6.34, 10.84], "O86": [3.33, 1.05, 2.92], "O87": [9.8, 9.58, 10.03], "O88": [9.45, 5.4, 2.22], "O89": [9.04, 10.43, 7.76], "Zr90": [1.86, 2.72, 3.06], "Zr91": [5.63, 7.43, 3.99], "Zr92": [5.73, 9.27, 1.1], "Zr93": [1.75, 8.39, 4.85], "Zr94": [8.14, 1.14, 1.0], "Zr95": [4.26, 9.05, 9.01], "Zr96": [6.95, 7.81, 7.28], "Zr97": [9.71, 2.69, 3.41], "Zr98": [2.29, 4.18, 0.01], "Zr99": [0.23, 2.64, 8.04], "Zr100": [0.19, 6.7, 1.95], "Zr101": [4.57, 1.44, 9.24], "Zr102": [10.38, 5.26, 9.42], "Zr103": [4.54, 5.3, 1.92], "Zr104": [7.62, 2.53, 8.98], "Zr105": [0.82, 5.32, 5.46], "Zr106": [10.43, 10.3, 3.2], "Zr107": [8.82, 0.69, 6.12], "Zr108": [1.4, 7.54, 8.45], "Zr109": [7.1, 7.05, 10.41], "N110": [1.68, 7.55, 1.0]}}, "gap_in_hse06_ev": 5.43, "gap_in_r2scan_ev": 4.22, "levels": [{"charges": "+1/0", "above_valence_edge_in_hse06_ev": 2.47, "below_conduction_edge_in_hse06_ev": 2.96, "above_valence_edge_in_r2scan_ev": 1.53}, {"charges": "0/−1", "above_valence_edge_in_hse06_ev": 2.49, "below_conduction_edge_in_hse06_ev": 2.94, "above_valence_edge_in_r2scan_ev": 1.66}], "vertical_levels": [{"from_charge": "0", "to_charge": "+1", "above_valence_edge_in_hse06_ev": -0.08, "below_conduction_edge_in_hse06_ev": 5.51, "notes_on_hse06": ["Here it lies within the valence band."]}, {"from_charge": "0", "to_charge": "−1", "above_valence_edge_in_hse06_ev": 3.94, "below_conduction_edge_in_hse06_ev": 1.49}, {"from_charge": "−1", "to_charge": "0", "above_valence_edge_in_hse06_ev": 1.05, "below_conduction_edge_in_hse06_ev": 4.38}], "u_by_charge_in_hse06_ev": {"0": 0.02}, "states_in_hse06": [{"charge": "+1", "unpaired_electrons": 0, "carriers": "on or beside the defect", "lowest_of_the_charges_tried_at_fermi_levels": "below 2.47 eV", "formation_energy_in_hse06_ev": 2.85, "formation_energy_in_r2scan_ev": 3.69, "correction_included_in_hse06_ev": 0.14, "bonds_of_the_added_N": "O at 1.48, Al at 1.88, Zr at 2.14 Å", "new_bonds_between_anions": ["O27–N110 at 1.48 Å"], "other_minima": [{"uncorrected_energy_over_this_in_hse06_ev": 0.62, "unpaired_electrons": 2}], "unpaired_electrons_tried_in_either_method": [0, 2], "starts": {"HSE06": 2, "r²SCAN": 16}, "largest_force_ev_per_angstrom": 0.013, "relaxed_positions_of_atoms_that_moved_over_0.15_angstrom": {"O26": [0.21, 1.25, 9.69], "O27": [1.5, 6.46, 10.3], "O66": [2.41, 9.02, 9.68], "O69": [10.45, 8.4, 1.69], "O71": [0.91, 3.95, 9.53], "O77": [0.36, 4.87, 0.75], "O83": [3.84, 10.91, 8.19], "Zr98": [2.25, 4.16, 0.18], "Zr108": [1.38, 7.7, 8.42], "N110": [1.58, 7.21, 0.44]}}, {"charge": "0", "unpaired_electrons": 1, "carriers": "on or beside the defect", "lowest_of_the_charges_tried_at_fermi_levels": "above 2.47 eV and below 2.49 eV", "formation_energy_in_hse06_ev": 5.32, "formation_energy_in_r2scan_ev": 5.22, "bonds_of_the_added_N": "Al at 1.87, Zr at 2.21, Zr at 2.73 Å", "atoms_with_most_spin": [{"atom": "N110", "spin": 0.9}], "unpaired_electrons_tried_in_either_method": [1], "starts": {"HSE06": 1, "r²SCAN": 13}, "largest_force_ev_per_angstrom": 0.02, "relaxed_positions_of_atoms_that_moved_over_0.15_angstrom": {"Al9": [2.54, 8.84, 0.52], "Al20": [6.13, 3.74, 3.43], "O32": [5.58, 3.75, 1.76], "O48": [5.77, 2.23, 4.12], "O54": [7.82, 4.02, 3.76], "O57": [5.28, 5.31, 3.68], "O69": [10.53, 8.29, 1.63], "Zr103": [4.34, 5.49, 1.86], "N110": [2.26, 7.14, 1.23]}}, {"charge": "−1", "unpaired_electrons": 0, "lowest_of_the_charges_tried_at_fermi_levels": "above 2.49 eV", "formation_energy_in_hse06_ev": 7.82, "formation_energy_in_r2scan_ev": 6.88, "correction_included_in_hse06_ev": 0.12, "bonds_of_the_added_N": "Al at 1.85, Zr at 2.07, Zr at 2.26 Å", "unpaired_electrons_tried_in_either_method": [0], "starts": {"HSE06": 1, "r²SCAN": 8}, "largest_force_ev_per_angstrom": 0.015, "relaxed_positions_of_atoms_that_moved_over_0.15_angstrom": {"Al9": [2.59, 8.69, 0.61], "Al11": [9.55, 9.08, 0.55], "Al18": [1.47, 1.13, 10.89], "Al20": [6.04, 3.82, 3.38], "O22": [4.21, 4.74, -0.08], "O28": [1.87, 10.49, 0.78], "O32": [5.47, 3.78, 1.74], "O44": [5.45, 7.31, 1.92], "O48": [5.73, 2.33, 4.14], "O54": [7.76, 4.08, 3.66], "O55": [0.96, 6.61, 3.95], "O57": [5.17, 5.39, 3.64], "O65": [9.32, 2.62, 5.45], "O66": [2.43, 8.73, 9.9], "O69": [10.68, 8.16, 1.5], "O70": [2.62, 4.35, 2.17], "O82": [3.86, 9.45, 1.69], "O85": [9.04, 6.27, 10.68], "Zr97": [9.62, 2.82, 3.38], "Zr100": [0.53, 6.54, 2.0], "Zr103": [4.19, 5.66, 1.79], "N110": [2.44, 6.99, 1.32]}}]}